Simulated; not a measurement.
{"formula": "CuMg2V2O8", "space_group": "P2_1/c", "property": "electronic permittivity and Born charges", "method": {"name": "HSE06 perturbation theory, with the ions held, on the structure from r²SCAN, in its magnetic order", "program": "dft", "known_error": "In our tests of HSE06 on 15 magnetic insulators, beside four in which it gave no value or didn't finish, the electronic permittivity was typically 6% from the measured one, and no crystal's mean error was much over 10%, except in two compounds of Eu, whose values were 20 and 51% too high."}, "notes": ["The indices and the reflectance, at normal incidence, hold well below the gap and above the vibrations, and the polarisability is by Clausius and Mossotti's relation. A single permittivity is a mean over directions, and the single index and the reflectance follow from the mean electronic permittivity. The principal indices are listed lowest first, and the birefringence is their spread.", "Tensors have x along a and y in the plane of a and b, and a Born tensor is that of the atom at its site's listed position, with a row for each direction of the field. An element's sites are numbered in the structure's order.", "The structure's stability wasn't tested in HSE06.", "The remaining notes are on the crystal's structure and ground state.", "r²SCAN can choose the wrong magnetic order, or give one to a crystal that really has none."], "caution": "Some of these results are doubtful; see the notes after them.", "values": {"electronic_permittivity": 3.87, "refractive_index": 1.97, "principal_refractive_indices": [1.9, 1.998, 1.999], "birefringence": 0.1, "reflectance_below_the_gap": 0.106, "electronic_polarisability_Å3_per_formula_unit": 16.8, "electronic_permittivity_tensor": [[3.78, 0, -0.19], [0, 3.99, 0], [-0.19, 0, 3.82]], "born_charges_e": [{"site": "Cu", "mean": 2.39, "tensor": [[2.15, -0.42, -0.67], [-0.71, 2.61, -0.2], [-0.82, -0.25, 2.42]]}, {"site": "Mg", "mean": 2.49, "tensor": [[2.69, 0.28, 0.3], [-0.05, 2.5, 0.08], [0.34, -0.54, 2.27]]}, {"site": "V", "mean": 3.85, "tensor": [[3.7, 0.21, -0.17], [-0.2, 3.99, -0.22], [-0.02, -0.08, 3.87]]}, {"site": "O1", "mean": -2.05, "tensor": [[-1.99, 0.81, -0.49], [1.22, -2.63, 0.78], [-0.57, 0.49, -1.53]]}, {"site": "O2", "mean": -1.91, "tensor": [[-1.74, -0.62, 0.98], [-0.68, -1.83, 0.86], [0.84, 1.09, -2.14]]}, {"site": "O3", "mean": -1.74, "tensor": [[-1.13, 0.66, 0.5], [0.4, -1.92, -1.0], [0.53, -1.07, -2.18]]}, {"site": "O4", "mean": -1.84, "tensor": [[-2.61, 0.84, -0.77], [0.95, -1.42, 0.48], [-0.72, 0.37, -1.5]]}]}, "structure": {"cell": {"a": 6.388, "b": 8.12, "c": 6.162, "beta": 115.99}, "sites": [["Cu", "2a", 0, 0, 0], ["Mg", "4e", 0.2709, 0.2492, 0.3836], ["V", "4e", 0.2425, 0.6248, 0.1375], ["O", "4e", 0.0059, 0.2385, 0.0019], ["O", "4e", 0.225, 0.5025, 0.3571], ["O", "4e", 0.2461, 0.5029, 0.923], ["O", "4e", 0.4999, 0.2295, 0.2402]], "relaxed_in": "r²SCAN", "starting_structure": "a calculated one from the Materials Project"}, "ground_state": {"method": "r²SCAN", "program": "dft", "energy_above_hull_meV_per_atom": 8, "magnetic_order": "ferromagnetic", "kind_of_order_is_decided_in_this_method": false}, "notes_on_the_results": {"notes": ["Where the gap without exact exchange is narrow or closed, as it is here, HSE06's electronic permittivity can be far off.", "The remaining notes are on the crystal's structure and ground state.", "The magnetic order is undecided, since the lowest states are too close to rank with confidence.", "Without a U, the gap in r²SCAN of a compound with moments on an open d shell can be several times too narrow."]}, "run_times": {"this_property": ["HSE06 single point (26 atoms, 32 k-points, spin-polarised): 59 s on 16 vCPUs (AMD EPYC).", "HSE06 DFPT permittivity and Born charges with their ground state (26 atoms, 32 k-points, further k-points of its own for the field's response, spin-polarised): 8.6 min on 32 vCPUs (AMD EPYC).", "Together these used 4.9 vCPU-hours."]}}